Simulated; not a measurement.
{"formula": "BaCuGa2Si", "space_group": "Imm2", "property": "optical response and colour of a metal", "method": {"name": "r²SCAN", "program": "dft", "known_error": "In our tests on 21 metals, its reflectance near 633 nm missed the measured one by 4 percentage points in the median, but by 19 to 28 in copper, TiN and AuAl₂, and in an earlier test by 38 in VN."}, "notes": ["The spectrum is that of independent particles, without local fields or spin–orbit coupling. The free electrons' damping isn't calculated, but taken as 0.1 eV. The transitions between bands are smeared by 0.1 eV, and their lifetimes, which would smooth peaks and dips, are left out.", "A reflectance is a flat surface's at normal incidence, and the colour is that of its mirror reflection in daylight. They and ε are means over polarisations. The film is free-standing and has that mean ε, and the sunlight is AM1.5G. The sphere is far smaller than the wavelength, and a value for a range is a mean over photon energy. The dip is the lowest clear local minimum from 390 to 750 nm, and its place is only rough.", "r²SCAN puts the filled d bands of Cu too high, so any transitions from them begin too low, in a true metal by some tenths of an eV.", "The lowest plasmon is taken as the first energy at which ε₁ rises through zero with an ε₂ under 2, or under 5 if that zero is sharp. The strongest peak of energy loss can lie far higher. Over 8 eV ε₁ often grazes zero, so the plasmon can be many eV wide, and another zero could have counted. Its energy hasn't been tested against measurement."], "values": {"unscreened_plasma_energy_of_free_electrons_eV": 4.16, "least_unscreened_plasma_energy_over_polarisations_eV": 3.13, "polarisation_of_plasmon_and_onset": "along a", "lowest_plasmon_eV": 12.57, "interband_onset_eV": null, "reflectance_percent": {"450 nm": 55, "550 nm": 55, "633 nm": 49, "650 nm": 48}, "permittivity_at_633_nm": {"ε1": 8.5, "ε2": 19}, "dip_in_reflectance": {"wavelength_nm": 700, "reflectance_percent": 48}, "interband_ε2": {"0.5 eV": 43, "0.75 eV": 34, "1 eV": 19, "1.25 eV": 18, "1.5 eV": 19, "2 eV": 20, "3 eV": 15, "5 eV": 8.2}, "colour_CIELAB": {"L*": 79, "a*": -4, "b*": -1, "C*": 4}, "sunlight_absorbed_by_an_opaque_piece_percent": 45, "daylight_through_a_10_nm_film_percent": 19, "width_of_hyperbolic_range_eV": 0.0, "absorption_of_a_small_sphere_in_water_um2_per_um3": {"400 to 700 nm": 13, "700 to 1350 nm": 6.7}, "mean_interband_ε2_from_800_to_2500_nm": 26}, "structure": {"cell": {"a": 4.337, "b": 4.408, "c": 10.714}, "sites": [["Ba", "2a", 0, 0, 0], ["Cu", "2b", 0, 0.5, 0.2575], ["Ga", "2a", 0, 0, 0.6225], ["Ga", "2b", 0, 0.5, 0.7481], ["Si", "2a", 0, 0, 0.3748]], "relaxed_in": "r²SCAN", "starting_structure": "a calculated one from the Alexandria database"}, "ground_state": {"method": "r²SCAN", "program": "dft", "energy_above_hull_meV_per_atom": 82, "magnetic_order": "none"}, "notes_on_the_results": {"notes": ["The free electrons' plasma energy is 4.16 eV (4.8 along a, 4.3 along b and 3.1 along c). The plasmon is given for light polarised along a, where the crystal conducts best. That polarisation's ε₁ first rises through zero at 1.41 eV, but with an ε₂ of 13 that is too damped to count as a plasmon. The lowest zero that is sharp, or has little loss, is the plasmon at 12.57 eV.", "Up to 8 eV, the mean ε₂ of the transitions between bands has local peaks of 45 at 0.6 eV and 24 at 2.2 eV. For light polarised along a, the ε₂ of the transitions between bands is already over 1 at 0.3 eV, the lowest energy that is looked at, so no onset is given. A clear window, in which it stays under 1 just above the plasmon, is looked for only where the plasmon lies under 5 eV.", "At 633 nm, depending on the polarisation, it reflects 47% along a, 46% along b and 55% along c, a contrast of 9 points.", "The absorption of a small sphere of it in water has no strong, clear peak between 0.5 and 5 eV, but rises to 65 μm² per μm³ by 5 eV. The sphere's plasmon needs ε₁ near −3.5 and a small ε₂.", "From 0.50 eV to 1.41 eV, ε₁ is negative for one polarisation and positive for another, and that is the widest of several such stretches. But to count as hyperbolic it has to be larger in size than ε₂ in both, and no such range is 0.05 eV wide. Within that stretch it comes nearest at 1.16 eV, where ε is −5.7 + 18i along a, −5.1 + 9.7i along b and 14 + 26i along c."]}, "run_times": {"this_property": ["r²SCAN single point with independent-particle optics (5 atoms, 576 k-points, 65 bands, k·p interpolation between the k-points): 55 s on 4 vCPUs (AMD EPYC)."]}}